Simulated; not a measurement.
{"formula": "Pb3(SeO3)2Cl2", "space_group": "C2/c", "property": "band gap", "method": {"name": "HSE06, without phonons or spin–orbit coupling, but for the values that name the coupling", "program": "dft", "known_error": "In our tests on ten halides of Tl or Pb, HSE06 without spin–orbit coupling missed the measured gap by 0.3 eV on average, either way."}, "notes": ["The change that spin–orbit coupling makes to the gap is from HSE06 made self-consistent with it.", "In our tests on five halides of Tl or Pb, HSE06's gap with the coupling was 0.4 to 1.0 eV narrower than the measured one.", "Coordinates of k are in the reciprocal axes of the conventional cell."], "values": {"band_gap_eV": 4.1, "gap_type": "direct", "valence_top_at": "zone-boundary point k = (1, 0, 0)", "conduction_bottom_at": "zone-boundary point k = (1, 0, 0)", "least_direct_gap_eV": 4.1, "band_gap_with_spin_orbit_eV": 3.74, "least_direct_gap_with_spin_orbit_eV": 3.74}, "structure": {"cell": {"a": 13.457, "b": 5.619, "c": 13.134, "beta": 94.58}, "sites": [["Pb", "4e", 0, 0.0568, 0.25], ["Pb", "8f", 0.208, 0.4878, 0.8579], ["Se", "8f", 0.1045, 0.4986, 0.1162], ["Cl", "8f", 0.1493, 0.0176, 0.9361], ["O", "8f", 0.0154, 0.444, 0.3661], ["O", "8f", 0.1382, 0.2675, 0.6957], ["O", "8f", 0.1576, 0.2741, 0.1946]], "relaxed_in": "r²SCAN", "starting_structure": "a measured one from the Crystallography Open Database"}, "ground_state": {"method": "r²SCAN", "program": "dft", "energy_above_hull_meV_per_atom": 0, "band_gap_eV": 3.47, "band_gap_with_spin_orbit_eV": 3.11, "magnetic_order": "none"}, "run_times": {"this_property": ["HSE06 single point with band energies, 2 runs (26 atoms): 14 s (9 k-points, bands at 1 k-point) and 28 s (12 k-points, bands at 4 k-points) on 16 vCPUs (AMD EPYC).", "HSE06+SOC single point with band energies (26 atoms, 9 k-points, bands at 1 k-point): 64 s on 32 vCPUs (AMD EPYC).", "Together these used 45 vCPU-minutes."]}}